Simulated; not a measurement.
{"formula": "Zn4O3S", "space_group": "I-42m", "property": "electronic permittivity and Born charges", "method": {"name": "HSE06 perturbation theory, with the ions held, on the structure from r²SCAN", "program": "dft", "known_error": "In our tests of HSE06 on 19 crystals without moments, the electronic permittivity was typically 2% from the measured one, and at worst 35% too low."}, "notes": ["The indices and the reflectance, at normal incidence, hold well below the gap and above the vibrations, and the polarisability is by Clausius and Mossotti's relation. A single permittivity is a mean over directions, and the single index and the reflectance follow from the mean electronic permittivity. The principal indices are listed lowest first, and the birefringence is their spread.", "Tensors have x along a and y in the plane of a and b, and a Born tensor is that of the atom at its site's listed position, with a row for each direction of the field. An element's sites are numbered in the structure's order.", "The structure's stability wasn't tested in HSE06.", "The remaining notes are on the crystal's structure and ground state.", "The gap of an oxide of Zn, Cd, In or tetravalent Sn in r²SCAN is often half the real one."], "caution": "Some of these results are doubtful; see the notes after them.", "structure": {"cell": {"a": 4.782, "c": 9.38}, "sites": [["Zn", "8i", 0.2231, 0.2231, 0.1367], ["O", "2a", 0, 0, 0], ["O", "4d", 0, 0.5, 0.25], ["S", "2b", 0, 0, 0.5]], "relaxed_in": "r²SCAN", "starting_structure": "a calculated one from the Open Quantum Materials Database"}, "values": {"electronic_permittivity": 4.32, "refractive_index": 2.08, "principal_refractive_indices": [2.072, 2.072, 2.095], "birefringence": 0.023, "reflectance_below_the_gap": 0.123, "electronic_polarisability_Å3_per_formula_unit": 13.5, "electronic_permittivity_tensor": [[4.29, 0, 0], [0, 4.29, 0], [0, 0, 4.39]], "born_charges_e": [{"site": "Zn", "mean": 2.12, "tensor": [[2.12, -0.06, 0], [-0.06, 2.12, 0], [-0.02, -0.02, 2.11]]}, {"site": "O1", "mean": -2.28, "tensor": [[-2.29, 0, 0], [0, -2.29, 0], [0, 0, -2.25]]}, {"site": "O2", "mean": -2.29, "tensor": [[-2.31, 0.14, 0], [-0.14, -2.31, 0], [0, 0, -2.26]]}, {"site": "S", "mean": -1.59, "tensor": [[-1.55, 0, 0], [0, -1.55, 0], [0, 0, -1.68]]}]}, "ground_state": {"method": "r²SCAN", "program": "dft", "energy_above_hull_meV_per_atom": 68, "magnetic_order": "none"}, "notes_on_the_results": {"notes": ["Where the gap without exact exchange is narrow or closed, as it is here, HSE06's electronic permittivity can be far off."]}, "run_times": {"this_property": ["HSE06 single point (8 atoms, 75 k-points): 11 s on 16 vCPUs (AMD EPYC).", "HSE06 DFPT permittivity and Born charges with their ground state (8 atoms, 75 k-points, further k-points of its own for the field's response): 61 s on 16 vCPUs (AMD EPYC).", "Together these used 19 vCPU-minutes."]}}